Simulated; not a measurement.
{"material": "amorphous Ta₇₂Hf₁₉Al₉ oxide", "family": "amorphous high-κ oxides", "design": {"base": "Ta", "second": "Hf", "second_percent": 19, "third": "Al", "third_percent": 9, "fourth": null, "fourth_percent": 0, "nitrogen": 0}, "nominal_atomic_percent": {"Al": 2.71, "Hf": 5.73, "O": 69.83, "Ta": 21.72}, "method": "One cell of this glass, which learned potentials quenched from the melt and DFT then relaxed. One cell's values scatter about the glass's. Springs kept the hot anions from pairing. So fast a quench leaves more disorder than a real glass has, and the composition may really crystallise or unmix. VASP then calculated the cells in r²SCAN+rVV10 at one k-point, without spin. A cell counts as relaxed if no force is over 0.15 eV/Å. A learned potential proposes how the ions follow a strain or a field, and directions in which it slides are pinned. That can leave one cell's modulus a fifth too high. The moduli are Voigt's averages, an upper bound. Neighbours are counted within 1.32 times the cation's usual distance to its three nearest anions, and their means are over the cations. The mean bond length averages each kind of bond's median. The formation energy is from the elements' crystals and molecules, whose runs had their own cutoff and k-meshes, with no correction. The electrons' responses are plain r²SCAN's. The spectrum is of independent electrons on a finer mesh, with the empty bands raised by HSE06's shift. Tauc's line is fitted where α is 30,000 to 200,000 per cm, and no gap is given where it ends well below the cells' lowest transitions. The index is at 633 nm, from ε∞ in a finite field, with that spectrum's dispersion.", "check_against_measurements": {"summary": "Against measurements on dense films and bulk glasses of oxides and oxynitrides, this method's mean error, and its root-mean-square error in a change, were: density 1% low and 5% (45 cases); Young's modulus 18% low and 21% (29 cases); index 1% high and 3% (34 cases); dielectric constant κ 3% low and 37% (76 cases); Tauc gap 13% low and 23% (31 cases, and 1 with no value). Over amorphous materials of all sorts, they were 1% high and 2% for 50 bond lengths, and 1% high and 13% for 53 coordination numbers. No formation energy or thermal conductivity was compared.", "properties": {"density": {"bar": "met", "least_change_taken_as_resolved": "12%"}, "Young's modulus": {"bar": "missed, with an error in a change of 21% (23% among films), against a bar of 11% and 64% for predicting no change", "least_change_taken_as_resolved": "26%"}, "refractive index": {"bar": "missed, with an error in a change of 4.1% among films, against a bar of 3.5% and 19% for predicting no change", "least_change_taken_as_resolved": "7%"}, "dielectric constant κ": {"bar": "missed, with an error in a change of 37% (45% among films), against a bar of 15% and 90% for predicting no change", "least_change_taken_as_resolved": "57%"}, "Tauc gap": {"bar": "missed, with an error in a change of 23%, against a bar of 9% and 39% for predicting no change", "least_change_taken_as_resolved": "26%"}, "mean bond length": {"bar": "missed, with an error in a change of 2.7% among films, against a bar of 2% and 22% for predicting no change", "least_change_taken_as_resolved": "4%"}, "mean coordination number": {"bar": "missed, with an error in a change of 13% (15% among films), against a bar of 10% and 69% for predicting no change", "least_change_taken_as_resolved": "17%"}}}, "atoms_in_the_cell": {"Al": 2, "Hf": 6, "O": 70, "Ta": 22}, "density_g_per_cm3": 8.307, "youngs_modulus_gpa": 121.222, "mean_coordination": 6.0, "mean_bond_length_angstrom": 2.005, "formation_energy_ev_per_atom": -3.159, "bulk_modulus_gpa": 93.719, "shear_modulus_gpa": 47.189, "failures": [], "structure_from_the_learned_potential": {"cubic_cell_side_angstrom": 10.808, "positions_angstrom": {"Al": [[4.948, 2.899, 4.719], [6.43, 6.511, 5.187]], "Hf": [[8.163, 0.892, 0.147], [3.715, 3.243, 7.332], [10.307, 3.629, 1.723], [5.057, 9.58, 0.024], [9.136, 5.654, 6.607], [0.88, 6.457, 2.829]], "O": [[6.547, 0.48, 6.688], [9.47, 2.505, 0.08], [8.151, 7.531, 10.358], [7.423, 5.71, 1.648], [4.375, 9.219, 6.222], [4.964, 10.183, 2.098], [7.084, 10.673, 3.439], [0.886, 2.467, 5.58], [5.539, 8.017, 9.485], [10.525, 4.792, 5.411], [8.504, 2.015, 5.915], [7.104, 4.051, 10.445], [1.272, 4.19, 3.047], [0.409, 8.096, 3.786], [3.687, 4.778, 8.922], [2.298, 9.876, 8.327], [2.135, 6.12, 4.723], [9.599, 4.961, 0.173], [1.89, 6.309, 9.519], [7.075, 9.852, 0.699], [7.248, 6.543, 6.813], [1.045, 1.956, 1.781], [8.969, 10.474, 9.507], [0.337, 10.602, 4.492], [10.796, 7.324, 1.182], [10.113, 1.873, 3.619], [6.538, 1.562, 1.122], [2.372, 2.688, 8.815], [9.4, 7.447, 5.602], [5.755, 5.937, 3.575], [10.625, 0.824, 7.339], [5.418, 2.833, 8.62], [3.443, 0.019, 0.12], [7.879, 1.981, 9.032], [4.794, 6.35, 5.945], [10.562, 8.977, 7.468], [1.446, 4.027, 0.35], [3.631, 1.293, 6.932], [8.188, 3.881, 7.508], [3.326, 8.321, 10.533], [8.495, 3.264, 2.444], [3.225, 7.35, 7.758], [0.626, 8.693, 9.722], [3.788, 4.598, 2.532], [4.571, 5.809, 0.326], [6.683, 8.327, 4.677], [7.82, 5.267, 4.82], [3.394, 3.5, 5.23], [5.546, 7.89, 1.56], [5.146, 10.517, 9.008], [3.683, 1.814, 2.481], [1.608, 8.268, 6.139], [9.876, 5.47, 2.599], [5.794, 5.771, 8.898], [7.375, 8.838, 7.611], [2.572, 6.811, 1.898], [5.11, 1.185, 4.52], [4.062, 3.182, 0.319], [9.002, 10.133, 5.591], [5.98, 3.251, 3.325], [8.632, 5.81, 8.716], [9.502, 0.169, 1.551], [3.962, 7.822, 3.781], [0.087, 6.402, 7.579], [8.42, 8.082, 2.378], [10.611, 3.845, 8.728], [0.82, 0.379, 10.2], [5.726, 3.263, 6.268], [2.017, 4.531, 7.088], [1.394, 9.936, 1.851]], "Ta": [[1.501, 4.316, 5.249], [1.244, 7.685, 8.126], [2.767, 3.259, 1.762], [3.924, 10.432, 7.615], [9.048, 6.723, 1.039], [7.193, 7.132, 8.699], [3.458, 7.527, 5.516], [1.939, 9.79, 0.066], [10.221, 1.348, 5.491], [1.555, 4.275, 9.242], [10.633, 8.779, 5.397], [6.859, 9.062, 2.472], [5.291, 4.09, 10.05], [7.369, 4.568, 3.107], [7.105, 2.303, 7.25], [10.622, 10.422, 8.774], [0.176, 0.477, 2.562], [4.374, 6.478, 2.276], [5.516, 1.059, 2.698], [7.235, 9.675, 5.989], [3.98, 6.736, 9.454], [8.817, 3.846, 9.496]]}}, "structure_relaxed_by_dft": {"cubic_cell_side_angstrom": 10.756, "positions_angstrom": {"Al": [[4.953, 2.999, 4.676], [6.405, 6.403, 5.165]], "Hf": [[8.088, 0.895, 0.189], [3.7, 3.241, 7.292], [10.231, 3.562, 1.714], [5.089, 9.572, 0.059], [9.096, 5.609, 6.584], [0.822, 6.405, 2.833]], "O": [[6.423, 0.496, 6.67], [9.457, 2.458, 0.041], [8.141, 7.562, 10.269], [7.353, 5.677, 1.566], [4.482, 9.169, 6.168], [4.939, 10.082, 2.157], [6.948, 10.541, 3.644], [0.878, 2.462, 5.592], [5.527, 8.029, 9.413], [10.472, 4.794, 5.363], [8.391, 2.012, 5.824], [7.074, 3.996, 10.402], [1.244, 4.168, 3.044], [0.388, 8.071, 3.763], [3.686, 4.77, 8.876], [2.464, 9.789, 8.344], [2.133, 6.108, 4.706], [9.542, 4.923, 0.169], [1.93, 6.324, 9.502], [7.065, 9.799, 0.785], [7.194, 6.452, 6.783], [1.047, 1.94, 1.731], [8.861, 10.391, 9.515], [0.327, 10.576, 4.469], [10.744, 7.224, 1.173], [10.097, 1.925, 3.564], [6.423, 1.51, 1.127], [2.362, 2.702, 8.801], [9.346, 7.409, 5.604], [5.762, 5.838, 3.547], [10.465, 0.839, 7.303], [5.39, 2.805, 8.575], [3.493, 0.081, 0.131], [7.826, 1.951, 8.989], [4.757, 6.249, 5.896], [10.537, 8.963, 7.429], [1.42, 4.037, 0.347], [3.61, 1.289, 6.93], [8.157, 3.847, 7.466], [3.355, 8.303, 10.533], [8.389, 3.153, 2.308], [3.248, 7.303, 7.695], [0.635, 8.694, 9.669], [3.768, 4.54, 2.563], [4.538, 5.77, 0.34], [6.679, 8.174, 4.612], [7.817, 5.203, 4.809], [3.373, 3.505, 5.198], [5.537, 7.817, 1.547], [5.24, 10.539, 9.016], [3.624, 1.768, 2.465], [1.628, 8.268, 6.103], [9.723, 5.389, 2.626], [5.789, 5.762, 8.885], [7.297, 8.799, 7.439], [2.539, 6.749, 1.932], [5.018, 1.265, 4.549], [4.031, 3.157, 0.323], [8.932, 10.094, 5.522], [6.012, 3.215, 3.288], [8.588, 5.785, 8.679], [9.436, 0.174, 1.582], [3.994, 7.781, 3.757], [0.11, 6.384, 7.564], [8.382, 8.01, 2.375], [10.556, 3.837, 8.636], [0.843, 0.431, 10.088], [5.689, 3.325, 6.245], [2.008, 4.537, 7.062], [1.41, 9.889, 1.798]], "Ta": [[1.5, 4.289, 5.214], [1.271, 7.677, 8.085], [2.717, 3.232, 1.728], [4.057, 10.399, 7.587], [8.968, 6.694, 0.992], [7.163, 7.149, 8.617], [3.459, 7.485, 5.492], [1.992, 9.797, 0.008], [10.128, 1.372, 5.439], [1.543, 4.299, 9.168], [10.559, 8.755, 5.383], [6.788, 8.946, 2.543], [5.27, 4.066, 10.008], [7.414, 4.554, 3.052], [7.032, 2.296, 7.228], [10.506, 10.4, 8.754], [0.202, 0.449, 2.548], [4.342, 6.406, 2.281], [5.425, 1.051, 2.742], [7.115, 9.684, 5.809], [3.988, 6.726, 9.423], [8.786, 3.81, 9.439]]}}, "run_times": ["melt and quench on the learned potential PET-MAD-S 1.6 (with VASP's single points, to correct its pressure), 6 runs (96 to 100 atoms): 6,678 to 10,663 s each on 4 vCPUs (AMD EPYC).", "r²SCAN+rVV10 relaxation in VASP, 6 runs (96 to 100 atoms): 572 to 2,584 s each on 16 vCPUs (AMD EPYC, Intel Xeon).", "r²SCAN response to a field in VASP, 4 runs (96 to 100 atoms): 875 to 1,578 s each on 16 vCPUs (Intel Xeon).", "r²SCAN+rVV10 force constants in VASP, 4 runs (96 to 100 atoms): 693 to 1,297 s each on 16 vCPUs (AMD EPYC, Intel Xeon).", "r²SCAN+rVV10 elastic constants in VASP, 6 runs (96 to 100 atoms): 1,045 to 2,367 s each on 16 vCPUs (AMD EPYC, Intel Xeon).", "HSE06 levels in VASP, 4 runs (96 to 100 atoms): 190 to 341 s each on 16 vCPUs (AMD EPYC, Intel Xeon).", "r²SCAN optical spectrum in VASP, 4 runs (96 to 100 atoms): 689 to 941 s each on 16 vCPUs (AMD EPYC, Intel Xeon)."]}